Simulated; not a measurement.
{"formula": "Mg2InTaO6", "space_group": "R3", "property": "surface energy and band edges", "of": {"face": "(1 0 -1 7)", "terminations": ["O, with Mg (out of MgIn) at 0.37 Å, O at 0.53 Å and O at 1.21 Å beneath it as cut", "O, with In (out of MgIn) at 0.41 Å, O at 0.51 Å and MgTaO at 1.29 Å beneath it as cut"]}, "method": {"name": "r²SCAN on a slab", "program": "dft"}, "notes": ["The cut isn't flat, but goes round some atoms.", "The cut breaks 11.5 Mg–O (2.07 to 2.21 Å), 9.9 In–O (2.09 to 2.27 Å) and 1.6 Ta–O (2.06 Å) bonds per nm², for the two new faces together.", "The slab's two sides differ, so its energy and stress are their means, and any pair of numbers is in the order of the terminations.", "The slab is bare and stoichiometric. A learned potential (PET-OMat) chose its cut.", "The values leave out spin–orbit coupling.", "The remaining notes are on the crystal's structure and ground state.", "In a wide-gap oxide of Ti, V, Nb, Ta, Mo or W, the gap in r²SCAN is typically 0 to 15% below the measured edge of absorption, by our tests."], "caution": "Some of these results are doubtful; see the notes after them.", "structure": {"cell": {"a": 5.241, "c": 14.131}, "sites": [["Mg", "3a", 0, 0, 0], ["Mg", "3a", 0, 0, 0.5003], ["In", "3a", 0, 0, 0.2135], ["Ta", "3a", 0, 0, 0.7071], ["O", "9b", 0.009, 0.7143, 0.6087], ["O", "9b", 0.0275, 0.3421, 0.7699]], "relaxed_in": "r²SCAN", "starting_structure": "a calculated one, made by putting other elements into a structure from the Materials Project or the Crystallography Open Database and relaxing it with the learned potential PET-OMat", "slab": {"atoms": 90, "thickness_A": 16.6, "surface_cell": {"a": 5.24, "b": 11.88, "gamma": 102.7}}}, "values": {"mean_surface_energy_J_per_m2": null, "ionisation_energy_eV": null, "electron_affinity_eV": null}, "ground_state": {"method": "r²SCAN", "program": "dft", "energy_above_hull_meV_per_atom": 21, "magnetic_order": "none"}, "notes_on_the_results": {"notes": ["As cut, the slab has an electric field inside, from a polar cut or from charge that passes between its sides, and it wasn't relaxed. Another termination of this face needn't have one. Such a field tilts a slab's levels, and makes its energy depend on its thickness. So its figures are unreliable, and none is given as a value."], "on_the_method": {"known_error": "None applies, since it gives no value."}}, "run_times": {"this_property": ["The learned potential PET-OMat, first guess at the structure, which DFT may not use (10 atoms): 10 s on 4 vCPUs (AMD EPYC).", "The learned potential PET-OMat, screening and relaxations of candidate slabs, 6 runs (at most 128 atoms): from 86 s (1 face) to 8.8 min (14 faces) on 16 vCPUs, summing to 20 min.", "r²SCAN single point, 19 runs: from 14 s (40 atoms, 12 k-points, cell with vacuum) to 5.6 min (90 atoms, 55 k-points, cell with vacuum) on 16 vCPUs, summing to 25 min.", "r²SCAN single point, 8 runs: from 6 s (10 atoms, 108 k-points) to 25 s (20 atoms, 63 k-points) on 4 vCPUs (AMD EPYC), summing to 89 s.", "r²SCAN relaxation in a fixed cell, 2 runs (9 k-points, cell with vacuum, 6 steps): 23 s (40 atoms) and 32 s (60 atoms) on 16 vCPUs (AMD EPYC).", "r²SCAN single point with band energies (60 atoms, 12 k-points, bands at 29 k-points, cell with vacuum): 57 s on 16 vCPUs (AMD EPYC).", "r²SCAN single point with band energies (10 atoms, 4×4×4 k-mesh, bands at 1 k-point): 5 s on 4 vCPUs (AMD EPYC).", "HSE06 single point with band energies (10 atoms, 4×4×4 k-mesh, bands at 3 k-points): 16 s on 16 vCPUs (AMD EPYC).", "HSE06 single point (40 atoms, 6 k-points, cell with vacuum): 70 s on 16 vCPUs (Intel Xeon).", "Together these used 13 vCPU-hours.", "These runs were for 7 cuts of its faces together."]}}